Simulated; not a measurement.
{"material": "Fm-3m Pt(111) on Pnma Co₂Si(001)", "family": "joints between two conductors", "design": {"substrate": "Co2Si", "film": "Pt", "fit": 1}, "method": "One abrupt interface between two stoichiometric slabs in vacuum, at 0 K, with the film strained to the substrate. Indices are on the axes of each space group's standard setting. Each crystal was relaxed beforehand in r²SCAN+rVV10 in VASP. The learned potential PET-MAD ranked its faces and endings, and with D3 chose the arrangement, and but for magnetic metals and some other magnets set the film's thinning and inner displacements and each slab's far face, which DFT holds as they are. r²SCAN+rVV10 in our DFT code (PAW, 480 eV, dipole correction) relaxed up to 6 Å on each side of the interface, and the same atoms of each slab alone, for up to three pairs of endings. The values are those of the pair with the highest work of separation less the cost of its two cuts, which is the potential's less what the bare slabs gain in DFT.", "check_against_measurements": {"summary": "The works were compared with published values for 30 pairs. The 6 pairs of solid elements, whose values rest on estimated surface energies, were 0.27 J/m² off (root mean square), but the 24 of a metal on a carbide, nitride or boride, mostly measured as liquid drops and then raised by 28% (the median by which the solid metals' calculated surface energies exceed their liquids' measured surface tensions), were 1.3 J/m² too high on average, and their differences hardly beat predicting none (1.15 against 1.26 J/m²). The work functions of 41 faces, nearly all of elements, were 0.31 eV off, and 0.11 eV too low on average. Works between other compounds, and the distance, are unchecked. About a fifth of the library was added after this comparison: most of its magnets, ordered alloys and semimetals, every crystal of over 24 atoms, and those with Pr, Nd or a noble gas.", "properties": {"work of separation": {"bar": "missed, with an error in a change of 1.18 J/m², against a bar of 0.45 and 1.44 for predicting no change", "least_change_taken_as_resolved": "1.45 J/m²"}, "contact potential": {"bar": "missed, with an error in a change of 0.41 eV, against a bar of 0.30 and 0.82 for predicting no change", "least_change_taken_as_resolved": "0.45 eV"}}}, "warnings": ["Co₂Si is taken to have no magnetic order, and so has no spin here, whether or not r²SCAN would give it a moment.", "Nothing tests how far the two crystals would react in time, or whether this interface could be grown. Other faces, endings or oxygen contents can give very different values."], "substrate": {"formula": "Co2Si", "space_group": "Pnma", "lattice_lengths_A": [4.798, 3.659, 6.982], "face": "(001)", "cells_in_the_ending": 1, "outer_planes_before_relaxing": "CoSi, Co at 1.1 Å, Co at 1.5 Å, CoSi at 2.4 Å", "on_the_relaxed_bare_face": "each element's outermost atom lies at a depth of 0.0 Å for Co and 0.2 Å for Si", "bare_work_function_eV": 4.78}, "film": {"formula": "Pt", "space_group": "Fm-3m", "lattice_lengths_A": [3.935, 3.935, 3.935], "face": "(111)", "cells_in_the_ending": 1, "outer_planes_before_relaxing": "Pt, Pt at 2.3 Å", "note": "The lattice lengths are the unstrained crystal's, and the bare levels the strained film's.", "bare_work_function_eV": 5.88}, "fit": "8 cells of Pt(111) on 3 of Co₂Si(001), with [1-21] along [100], in 52.7 Å² and 120 atoms; the film is strained by −0.5% and −1.4% in the plane and +1.5% along its normal", "values": {"work_of_separation_J_per_m2": 4.38, "shortest_distance_across_A": 2.37, "contact_potential_eV": 1.09}, "standard_errors": {}, "definitions": {"work_of_separation_J_per_m2": "The energy to part the interface into two relaxed slabs, with the film still strained.", "shortest_distance_across_A": "The shortest distance between an atom of the substrate and one of the film.", "contact_potential_eV": "The film's work function less the substrate's, on the bare faces that join."}, "search": ["the learned potential PET-MAD, with D3's dispersion, relaxed 32 placings, and has a work of separation of 4.51 J/m² for this one", "Co₂Si ends, before relaxing and in one cell of its face, in CoSi, Co at 1.1 Å, Co at 1.5 Å, CoSi at 2.4 Å"], "other_endings": [], "bonding": "shortest distance across 2.37 Å (Pt–Si, the film's atom first); contacts within 1.17 times their covalent radii and 0.7 Å of both atoms' shortest: Pt–Si 17.1 per nm² at 2.37–2.76 Å, Pt–Co 22.8 per nm² at 2.41–2.80 Å", "structure": {"cell_A": [[0.0, 4.798, 0.0], [-10.978, 0.0, 0.0], [0.0, 0.0, 40.32]], "symbols": "Co Si Co Co Si Co Co Si Co Co Si Co Co Si Co Co Si Co Co Si Co Co Si Co Co Si Co Co Si Co Co Si Co Co Si Co Co Si Co Co Si Co Co Si Co Co Si Co Co Si Co Co Si Co Co Si Co Co Si Co Co Si Co Co Si Co Co Si Co Co Si Co Pt Pt Pt Pt Pt Pt Pt Pt Pt Pt Pt Pt Pt Pt Pt Pt Pt Pt Pt Pt Pt Pt Pt Pt Pt Pt Pt Pt Pt Pt Pt Pt Pt Pt Pt Pt Pt Pt Pt Pt Pt Pt Pt Pt Pt Pt Pt Pt", "substrate_atoms": 72, "positions_from_the_learned_potential_A": [[-6.4, 1.4, 7.13], [-6.41, 3.73, 7.29], [-4.58, 0.18, 8.05], [-4.58, 2.61, 8.4], [-6.41, 1.5, 9.32], [-6.4, 3.97, 9.58], [-4.58, 0.81, 10.42], [-4.57, 3.32, 10.7], [-6.4, 2.22, 11.52], [-6.4, 4.62, 11.95], [-4.57, 0.95, 12.72], [-4.57, 3.22, 13.0], [-6.4, 1.57, 13.91], [-6.4, 3.84, 14.2], [-4.57, 0.18, 14.96], [-4.57, 2.56, 15.38], [-6.41, 1.46, 16.21], [-6.41, 3.99, 16.47], [-4.57, 0.81, 17.36], [-4.57, 3.28, 17.53], [-6.39, 2.2, 18.45], [-6.39, 4.61, 18.85], [-4.57, 1.03, 19.66], [-4.57, 3.38, 19.73], [-2.75, 1.4, 7.13], [-2.75, 3.73, 7.29], [-0.92, 0.18, 8.05], [-0.92, 2.61, 8.4], [-2.75, 1.5, 9.32], [-2.75, 3.97, 9.58], [-0.92, 0.81, 10.42], [-0.91, 3.32, 10.7], [-2.74, 2.22, 11.52], [-2.74, 4.62, 11.95], [-0.91, 0.95, 12.72], [-0.91, 3.22, 13.0], [-2.74, 1.57, 13.91], [-2.74, 3.84, 14.2], [-0.91, 0.18, 14.97], [-0.91, 2.57, 15.39], [-2.74, 1.46, 16.21], [-2.74, 3.99, 16.47], [-0.91, 0.82, 17.39], [-0.91, 3.3, 17.56], [-2.75, 2.2, 18.45], [-2.76, 4.62, 18.85], [-0.96, 1.05, 19.69], [-0.96, 3.34, 19.76], [-10.06, 1.4, 7.13], [-10.07, 3.73, 7.29], [-8.24, 0.18, 8.05], [-8.24, 2.61, 8.4], [-10.06, 1.5, 9.32], [-10.06, 3.97, 9.58], [-8.24, 0.81, 10.42], [-8.23, 3.32, 10.7], [-10.06, 2.22, 11.52], [-10.06, 4.62, 11.95], [-8.23, 0.95, 12.72], [-8.23, 3.22, 13.0], [-10.06, 1.57, 13.91], [-10.06, 3.84, 14.2], [-8.24, 0.18, 14.97], [-8.24, 2.57, 15.39], [-10.06, 1.47, 16.23], [-10.06, 4.0, 16.51], [-8.24, 0.82, 17.39], [-8.24, 3.29, 17.56], [-10.06, 2.21, 18.54], [-10.06, 4.61, 18.93], [-8.18, 1.05, 19.69], [-8.18, 3.33, 19.76], [-7.31, 3.72, 33.19], [-5.94, 2.93, 30.87], [-8.68, 4.53, 28.58], [-7.32, 3.75, 26.3], [-5.96, 2.97, 24.01], [-6.0, 4.53, 21.49], [-10.05, 3.72, 33.19], [-8.68, 2.93, 30.87], [-0.45, 4.53, 28.58], [-10.06, 3.74, 26.29], [-8.72, 2.98, 23.98], [-8.74, 4.68, 21.72], [-8.68, 1.33, 33.19], [-7.31, 0.53, 30.87], [-10.06, 2.13, 28.58], [-8.69, 1.35, 26.3], [-7.31, 0.57, 23.99], [-7.28, 2.17, 21.74], [-1.82, 3.72, 33.19], [-0.45, 2.93, 30.87], [-3.19, 4.53, 28.58], [-1.83, 3.75, 26.3], [-0.44, 2.98, 23.98], [-0.42, 4.68, 21.73], [-0.45, 1.33, 33.19], [-10.06, 0.53, 30.87], [-1.82, 2.13, 28.58], [-0.45, 1.35, 26.3], [-10.06, 0.62, 24.0], [-10.06, 2.32, 21.3], [-4.57, 3.72, 33.19], [-3.19, 2.93, 30.87], [-5.94, 4.53, 28.58], [-4.57, 3.74, 26.3], [-3.2, 2.97, 24.01], [-3.15, 4.53, 21.49], [-3.19, 1.33, 33.19], [-1.82, 0.53, 30.87], [-4.57, 2.13, 28.58], [-3.2, 1.34, 26.3], [-1.85, 0.57, 23.99], [-1.87, 2.18, 21.74], [-5.94, 1.33, 33.19], [-4.57, 0.53, 30.87], [-7.31, 2.13, 28.58], [-5.95, 1.34, 26.3], [-4.58, 0.54, 23.97], [-4.58, 2.09, 21.78]], "relaxed_positions_A": [[-6.4, 1.4, 7.13], [-6.41, 3.73, 7.29], [-4.58, 0.18, 8.05], [-4.58, 2.61, 8.4], [-6.41, 1.5, 9.32], [-6.4, 3.97, 9.58], [-4.58, 0.81, 10.42], [-4.57, 3.32, 10.7], [-6.4, 2.22, 11.52], [-6.4, 4.62, 11.95], [-4.57, 0.95, 12.72], [-4.57, 3.22, 13.0], [-6.4, 1.57, 13.91], [-6.4, 3.84, 14.2], [-4.57, 0.2, 14.98], [-4.57, 2.59, 15.4], [-6.41, 1.47, 16.23], [-6.41, 4.0, 16.49], [-4.57, 0.81, 17.4], [-4.57, 3.28, 17.57], [-6.4, 2.18, 18.5], [-6.4, 4.6, 18.88], [-4.57, 1.0, 19.7], [-4.57, 3.36, 19.78], [-2.75, 1.4, 7.13], [-2.75, 3.73, 7.29], [-0.92, 0.18, 8.05], [-0.92, 2.61, 8.4], [-2.75, 1.5, 9.32], [-2.75, 3.97, 9.58], [-0.92, 0.81, 10.42], [-0.91, 3.32, 10.7], [-2.74, 2.22, 11.52], [-2.74, 4.62, 11.95], [-0.91, 0.95, 12.72], [-0.91, 3.22, 13.0], [-2.74, 1.57, 13.91], [-2.74, 3.84, 14.2], [-0.91, 0.2, 14.98], [-0.91, 2.59, 15.41], [-2.74, 1.47, 16.23], [-2.74, 4.0, 16.49], [-0.91, 0.82, 17.41], [-0.91, 3.3, 17.59], [-2.75, 2.18, 18.5], [-2.74, 4.6, 18.88], [-0.94, 1.04, 19.74], [-0.92, 3.33, 19.8], [-10.06, 1.4, 7.13], [-10.07, 3.73, 7.29], [-8.24, 0.18, 8.05], [-8.24, 2.61, 8.4], [-10.06, 1.5, 9.32], [-10.06, 3.97, 9.58], [-8.24, 0.81, 10.42], [-8.23, 3.32, 10.7], [-10.06, 2.22, 11.52], [-10.06, 4.62, 11.95], [-8.23, 0.95, 12.72], [-8.23, 3.22, 13.0], [-10.06, 1.57, 13.91], [-10.06, 3.84, 14.2], [-8.23, 0.2, 14.98], [-8.24, 2.59, 15.41], [-10.06, 1.48, 16.24], [-10.06, 4.0, 16.49], [-8.24, 0.82, 17.42], [-8.24, 3.3, 17.59], [-10.06, 2.18, 18.56], [-10.06, 4.59, 18.88], [-8.21, 1.04, 19.74], [-8.22, 3.33, 19.8], [-7.32, 3.74, 33.23], [-5.95, 2.95, 30.91], [-8.69, 4.55, 28.63], [-7.32, 3.75, 26.35], [-5.95, 2.95, 24.06], [-5.98, 4.52, 21.55], [-10.06, 3.74, 33.23], [-8.69, 2.95, 30.91], [-0.46, 4.55, 28.63], [-10.06, 3.74, 26.33], [-8.71, 2.94, 24.03], [-8.72, 4.65, 21.79], [-8.69, 1.34, 33.23], [-7.32, 0.55, 30.91], [-10.06, 2.15, 28.63], [-8.69, 1.34, 26.35], [-7.3, 0.54, 24.05], [-7.29, 2.16, 21.79], [-1.83, 3.74, 33.23], [-0.46, 2.95, 30.91], [-3.2, 4.55, 28.63], [-1.83, 3.75, 26.35], [-0.44, 2.94, 24.03], [-0.43, 4.65, 21.79], [-0.46, 1.34, 33.23], [-10.06, 0.55, 30.91], [-1.83, 2.15, 28.63], [-0.46, 1.34, 26.35], [-10.06, 0.58, 24.05], [-10.06, 2.28, 21.36], [-4.57, 3.74, 33.23], [-3.2, 2.95, 30.91], [-5.95, 4.55, 28.63], [-4.58, 3.76, 26.34], [-3.2, 2.95, 24.06], [-3.17, 4.52, 21.55], [-3.2, 1.34, 33.23], [-1.83, 0.55, 30.91], [-4.58, 2.15, 28.63], [-3.2, 1.35, 26.35], [-1.85, 0.54, 24.05], [-1.86, 2.16, 21.79], [-5.95, 1.34, 33.23], [-4.57, 0.55, 30.91], [-7.32, 2.15, 28.63], [-5.95, 1.35, 26.35], [-4.57, 0.51, 24.03], [-4.57, 2.06, 21.82]], "largest_force_eV_per_A": 0.013}, "notes_on_the_results": {"warnings": ["Co₂Si relaxed to a volume 6% under that of the measured structure from which it started."]}, "run_times": ["structure search with the learned potential PET-MAD and D3 (120 atoms): 217 s on 16 vCPUs (AMD EPYC).", "r²SCAN+rVV10 relaxation of a slab in our DFT code, 3 runs (48 to 120 atoms): 73 to 362 s each on 16 vCPUs (AMD EPYC).", "r²SCAN+rVV10 single point of a slab in our DFT code, 3 runs (48 to 120 atoms): 116 to 531 s each on 16 vCPUs (AMD EPYC, Intel Xeon)."]}